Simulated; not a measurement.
{"reaction": "MoEt5 → MoHEt4 + C2H4", "what": "β-Hydride elimination from Et in pentaethylmolybdenum, in the gas", "ligands": {"Et": "ethyl"}, "about": "Each species is calculated as one uncharged molecule in vacuum, in its lowest form found, whatever its form in a real solid, liquid or vapour. Molecules are chosen to fill series, and some have never been made.", "series": ["β-Hydride elimination from Et in MEt5, in the gas", "β-Hydride elimination from X in MoX5, in the gas"], "method": {"program": "The DFT code, in Gaussian basis sets, with all electrons and scalar relativity (X2C).", "structures": "Shapes, conformers and spins were searched with the learned potential OrbMol-v2. The lowest few of each spin were then relaxed in PBE0-D3(BJ), which also gave the harmonic vibrations. That used x2c-TZVPPall on C and H, and the energies' basis on other atoms.", "energies": "Single points on those structures, each with a search for lower electronic states, in x2c-TZVPPall (quadruple zeta from K on) with added diffuse functions, and with no counterpoise correction. Open shells are unrestricted, and so is a singlet where that lowers it. Each species has the spin that is lowest in ωB97M-V, which is the main method. ωB97M(2) is a double hybrid. Its second-order term can fail badly for a partly filled d shell, above all in the first row.", "thermal_terms": "An ideal gas at 1 bar, of rigid rotors with PBE0-D3(BJ)'s unscaled harmonic vibrations. The entropy of modes under about 100 cm⁻¹ is damped by Grimme's formula. Only one conformer counts, so entropies and free energies of floppy molecules are rough. All the methods share these terms, and the spin–orbit shift.", "charges_and_bond_orders": "Intrinsic charges and spin populations come from the DFT code's own form of intrinsic atomic orbitals, and bond orders are Wiberg–Mayer indices in similar orbitals.", "spin_orbit_coupling": "Its shift is that of self-consistent two-component PBE0, in a triple-zeta basis with spin–orbit core potentials on heavy atoms. A light degenerate radical has its first-order lowering instead, and a free F, Cl or Br atom has its hydride's shift plus that lowering (an atom's from the DFT code's built-in PBE atom)."}, "check_against_measurements": "This kind of step is unchecked, as the check had no such case. On 16 measured enthalpies of reductive elimination (of H2, CH4, SiH4 or a halogen, mostly from groups 13 and 14), ωB97M-V is off by a mean of 11 kJ/mol (3.7%), and passes the marks that were set beforehand.", "check_of_the_search": "Of 139 random reactions that were searched again, with 2.5 times the effort and other random starts, 0 of 263 species and 2 of 32 saddles came out over 4 kJ/mol lower. The largest fall in a barrier was 41 kJ/mol (13%). The reaction enthalpies moved by a mean of 0.1 kJ/mol (0.04%). That leaves out 1 whose repeat hadn't ended.", "products_less_reactants": {"enthalpy_at_298_K_kJ_per_mol": {"ωB97M-V": 78.9, "PBE0-D3(BJ)": 99.4, "r²SCAN-D4": 92.5, "ωB97M(2)": 86.1}, "agreement": "The 4 values agree on its sign. They span 21 kJ/mol, or 26% of ωB97M-V's.", "no_value": {"CCSD(T)": "A run failed, or lacked memory."}, "its_parts_kJ_per_mol": {"ωB97M-V electronic energy": 96.2, "spin–orbit shift": 0.0, "PBE0-D3(BJ) zero-point energy": -21.0, "heating to 298 K": 3.7}, "PBE0-D3(BJ)_entropy_at_298_K_J_per_mol_K": 176, "ωB97M-V_Gibbs_energy_at_1_bar_kJ_per_mol": {"298 K": 27, "500 K": -9, "700 K": -43}, "D3(BJ)_dispersion's_part_of_PBE0's_value_kJ_per_mol": 24.5}, "barrier": {"path": "One step, in the reactant's spin, in which a hydrogen moves from the ligand's β carbon to the centre, through a four-membered ring. No other mechanism was searched, and one may be faster.", "search": "It's the lowest found in 48 tries with the learned potential OrbMol-v2, refined in PBE0-D3(BJ). It was followed downhill to both sides in PBE0-D3(BJ) too. ", "check_against_measurements": "This reaction counts as unchecked, as the check had too few cases like it. A check on 9 measured activation energies (of β-hydride elimination from alkyls of B, Al and Ga, and of the decay of SiH4, Si2H6 and GeH4) missed its marks, as only 5 gave a saddle in PBE0. With ωB97M-V added for such saddles, 9 of the same cases give one, and ωB97M-V is off by a mean of 10 kJ/mol (6.3%), and most on Si2H6, whose saddle lies under its products. Its changes between like molecules are 83% off, and too few are clear for a verdict.", "from_the_separate_reactants_to_the_saddle_without_tunnelling": {"enthalpy_at_298_K_kJ_per_mol": {"ωB97M-V": 92.0, "PBE0-D3(BJ)": 107.9, "r²SCAN-D4": 102.0, "ωB97M(2)": 94.9}, "agreement": "The 4 values agree on its sign. They span 16 kJ/mol, or 17% of ωB97M-V's.", "no_value": {"CCSD(T)": "A run failed, or lacked memory."}, "its_parts_kJ_per_mol": {"ωB97M-V electronic energy": 104.2, "spin–orbit shift": 0.0, "PBE0-D3(BJ) zero-point energy": -11.6, "heating to 298 K": -0.5}, "PBE0-D3(BJ)_entropy_at_298_K_J_per_mol_K": -4, "ωB97M-V_Gibbs_energy_at_1_bar_kJ_per_mol": {"298 K": 93, "500 K": 94, "700 K": 95}, "D3(BJ)_dispersion's_part_of_PBE0's_value_kJ_per_mol": 3.8}, "saddle_in_PBE0-D3(BJ)": {"imaginary_wavenumber_cm⁻¹": 162, "breaking": [{"bond": "C–H", "length_Å": 1.858, "order": 0.15}, {"bond": "Mo–C", "length_Å": 2.691, "order": 0.22}], "forming": [{"bond": "Mo–H", "length_Å": 1.667, "order": 0.71}], "moving_hydrogen's_intrinsic_charge_e": -0.04, "centre's_intrinsic_charge_e": 1.04, "atoms_Å": "Mo 0.000 0.000 0.000; C 0.975 1.933 -2.083; C -0.365 1.339 -1.660; H 1.413 2.563 -1.305; H 0.857 2.559 -2.974; H 1.712 1.166 -2.328; H -0.767 0.707 -2.461; H -1.090 2.136 -1.493; C -2.583 -0.943 0.031; C -2.648 0.359 -0.321; H -0.832 -1.360 0.490; H -2.745 -1.262 1.052; H -2.596 -1.722 -0.720; H -2.811 1.135 0.416; H -2.711 0.649 -1.358; C 2.676 -0.556 1.621; C 2.070 0.303 0.519; H 3.747 -0.365 1.739; H 2.565 -1.623 1.414; H 2.213 -0.368 2.592; H 2.653 0.169 -0.399; H 2.168 1.363 0.788; C -0.374 1.895 1.780; C -0.535 0.409 2.003; H -0.192 2.137 0.704; H 0.482 2.320 2.304; H -1.270 2.467 2.027; H -1.542 0.129 2.306; H 0.177 -0.010 2.711; C -0.188 -2.680 -1.705; C 0.753 -1.722 -0.997; H 0.354 -3.380 -2.350; H -0.904 -2.153 -2.344; H -0.762 -3.275 -0.992; H 1.445 -2.272 -0.353; H 1.388 -1.207 -1.738"}}, "repeat_with_ωB97M-V's_structures": {"reaction": {"enthalpy_at_298_K_kJ_per_mol": {"ωB97M-V": 81.6, "PBE0-D3(BJ)": 95.8, "r²SCAN-D4": 94.6, "ωB97M(2)": 89.0}, "change_from_the_first_kJ_per_mol": {"ωB97M-V electronic energy": 0.3, "zero-point energy": 3.0}}, "barrier": {"enthalpy_at_298_K_kJ_per_mol": {"ωB97M-V": 95.3, "PBE0-D3(BJ)": 104.3, "r²SCAN-D4": 104.2, "ωB97M(2)": 97.5}, "change_from_the_first_kJ_per_mol": {"ωB97M-V electronic energy": 0.6, "zero-point energy": 3.8}}}, "rates": {"method": "Transition-state theory for this one path, with no tunnelling or recrossing. It's capped where the step or its reverse would outrun the collisions of hard spheres 5 Å across. It's the forward rate alone, in the high-pressure limit, so a small molecule at a reactor's pressure can be far slower, and a surface far faster. The rates aren't checked against measurements, and an error of 10 kJ/mol changes one 8-fold at 300 °C. The methods share their entropies, whose error can be tenfold too, and isn't in the spread.", "200 °C": {"log10_of_the_rate_per_s": {"ωB97M-V": 2.6, "PBE0-D3(BJ)": 0.9, "r²SCAN-D4": 1.5, "ωB97M(2)": 2.3}, "spread_across_methods_in_powers_of_ten": 1.8, "in_ωB97M-V": {"set_by": "the saddle", "ΔH_kJ_per_mol": 92, "log10_of_the_prefactor_of_exp(−ΔH/RT)_per_s": 12.8}}, "300 °C": {"log10_of_the_rate_per_s": {"ωB97M-V": 4.5, "PBE0-D3(BJ)": 3.0, "r²SCAN-D4": 3.6, "ωB97M(2)": 4.2}, "spread_across_methods_in_powers_of_ten": 1.4, "in_ωB97M-V": {"set_by": "the saddle", "ΔH_kJ_per_mol": 92, "log10_of_the_prefactor_of_exp(−ΔH/RT)_per_s": 12.8}}, "400 °C": {"log10_of_the_rate_per_s": {"ωB97M-V": 5.8, "PBE0-D3(BJ)": 4.6, "r²SCAN-D4": 5.0, "ωB97M(2)": 5.6}, "spread_across_methods_in_powers_of_ten": 1.2, "in_ωB97M-V": {"set_by": "the saddle", "ΔH_kJ_per_mol": 92, "log10_of_the_prefactor_of_exp(−ΔH/RT)_per_s": 12.9}}}, "species": [{"species": "MoEt5", "name": "pentaethylmolybdenum", "formula": "C10H25Mo", "spin": "doublet", "⟨S²⟩_in_ωB97M-V": 0.762, "starts_relaxed": {"by the learned potential": 40, "by DFT, until clearly higher": 2}, "in_PBE0-D3(BJ)": {"bonds_to_the_centre": [{"ligand": "Et", "count": 1, "distances_Å": {"Mo–C": 2.154}, "bond_order": 0.86, "relaxed_force_constant_N_per_m": 181, "ligand's_intrinsic_charge_e": -0.19}, {"ligand": "Et", "count": 4, "distances_Å": {"Mo–C": 2.123}, "bond_order": 0.84, "relaxed_force_constant_N_per_m": 182, "ligand's_intrinsic_charge_e": -0.26}], "angles_degrees": {"C–Mo–C": [77, 78, 85, 87, 99, 115, 121, 124, 144]}, "centre's_charge_e": {"intrinsic": 1.12, "Bader": 1.63}, "centre's_intrinsic_spin_population": 1.14, "dipole_moment_D": 1.45, "highest_filled_level_eV": -5.39, "orbital_gap_eV": 4.21, "zero_point_energy_kJ_per_mol": 851.6, "entropy_at_298_K_J_per_mol_K": 561, "strongest_harmonic_infrared_bands_[cm⁻¹,km/mol]": [[507, 46], [3019, 54], [3027, 159], [3081, 103], [3086, 78]], "atoms_Å": "Mo 0.000 0.000 0.000; C 0.319 1.036 -2.647; C -0.376 1.585 -1.410; H 1.385 0.848 -2.484; H 0.249 1.739 -3.483; H -0.132 0.100 -2.990; H -1.435 1.738 -1.615; H 0.053 2.544 -1.119; C -3.117 0.779 0.318; C -2.097 -0.162 -0.289; H -3.051 0.802 1.408; H -2.968 1.802 -0.038; H -4.143 0.497 0.062; H -2.269 -0.256 -1.368; H -2.212 -1.178 0.134; C 2.479 0.262 0.884; C 1.576 1.369 0.393; H 2.774 0.373 1.928; H 3.367 0.131 0.265; H 1.975 -0.734 0.856; H 1.972 1.884 -0.481; H 1.320 2.103 1.157; C -1.141 -1.002 2.733; C -0.407 0.156 2.078; H -2.137 -1.153 2.314; H -1.263 -0.839 3.809; H -0.594 -1.943 2.622; H 0.531 0.344 2.612; H -0.993 1.082 2.147; C 0.578 -3.008 0.101; C 0.611 -1.836 -0.869; H 0.850 -3.947 -0.391; H -0.417 -3.150 0.529; H 1.274 -2.874 0.935; H 1.604 -1.720 -1.317; H -0.095 -2.001 -1.691"}}, {"species": "MoHEt4", "name": "tetraethylhydridomolybdenum", "formula": "C8H21Mo", "spin": "doublet", "⟨S²⟩_in_ωB97M-V": 0.759, "starts_relaxed": {"by the learned potential": 36, "by DFT, until clearly higher": 2}, "in_PBE0-D3(BJ)": {"bonds_to_the_centre": [{"ligand": "H", "count": 1, "distances_Å": {"Mo–H": 1.652}, "bond_order": 0.83, "relaxed_force_constant_N_per_m": 229, "ligand's_intrinsic_charge_e": -0.08}, {"ligand": "Et", "count": 2, "distances_Å": {"Mo–C": 2.127}, "bond_order": 0.84, "relaxed_force_constant_N_per_m": 187, "ligand's_intrinsic_charge_e": -0.26}, {"ligand": "Et", "count": 1, "distances_Å": {"Mo–C": 2.111}, "bond_order": 0.86, "relaxed_force_constant_N_per_m": 211, "ligand's_intrinsic_charge_e": -0.18}, {"ligand": "Et", "count": 1, "distances_Å": {"Mo–C": 2.097}, "bond_order": 0.9, "relaxed_force_constant_N_per_m": 222, "ligand's_intrinsic_charge_e": -0.2}], "angles_degrees": {"C–Mo–C": [88, 97, 100, 111, 123, 139], "C–Mo–H": [70, 71, 117, 118]}, "centre's_charge_e": {"intrinsic": 1.01, "Bader": 1.59}, "centre's_intrinsic_spin_population": 1.11, "dipole_moment_D": 1.96, "highest_filled_level_eV": -5.57, "orbital_gap_eV": 4.17, "zero_point_energy_kJ_per_mol": 696.4, "entropy_at_298_K_J_per_mol_K": 518, "strongest_harmonic_infrared_bands_[cm⁻¹,km/mol]": [[2000, 63], [3025, 112], [3076, 39], [3086, 93], [3109, 59]], "atoms_Å": "Mo 0.000 0.000 0.000; H 0.296 1.617 0.164; C -2.355 2.099 0.424; C -1.726 1.116 -0.547; H -2.566 1.637 1.392; H -1.694 2.948 0.610; H -3.304 2.498 0.049; H -1.564 1.594 -1.520; H -2.418 0.276 -0.738; C 2.309 -1.182 0.369; C 2.071 0.309 0.269; H 2.767 -1.483 1.312; H 2.888 -1.585 -0.462; H 1.353 -1.764 0.341; H 2.540 0.774 -0.597; H 2.364 0.857 1.163; C -0.386 0.112 2.590; C -0.843 -0.984 1.649; H -0.035 1.016 2.032; H 0.455 -0.195 3.211; H -1.183 0.493 3.230; H -1.929 -1.041 1.547; H -0.448 -1.970 1.893; C 0.724 0.097 -2.965; C 0.017 -0.808 -1.961; H 0.631 -0.282 -3.988; H 1.792 0.182 -2.751; H 0.312 1.109 -2.961; H -1.022 -0.971 -2.271; H 0.502 -1.793 -1.933"}}, {"species": "C2H4", "name": "ethylene", "formula": "C2H4", "smiles": "C=C", "spin": "singlet"}], "run_times": ["search over shapes, conformers and spins, with the learned potential OrbMol-v2, 3 runs (6 to 36 atoms): 14 to 455 s each on 4 vCPUs (AMD EPYC).", "PBE0-D3(BJ) relaxations and vibrations, in the DFT code, 2 runs (30 to 36 atoms): 526 to 617 s each on 16 vCPUs (AMD EPYC).", "single points in four functionals, with PBE0's charges and bond orders, in the DFT code, 7 runs (30 to 36 atoms): 213 to 1,001 s each on 16 vCPUs (AMD EPYC, Intel Xeon).", "PBE0-D3(BJ) relaxations and vibrations, in the DFT code (6 atoms): 10 s on 4 vCPUs (AMD EPYC).", "single points in four functionals, with PBE0's charges and bond orders, in the DFT code, 2 runs (6 atoms): 15 to 17 s each on 4 vCPUs (AMD EPYC).", "PBE0 single points without and with spin–orbit coupling, in the DFT code, 2 runs (36 atoms): 138 to 192 s each on 16 vCPUs (AMD EPYC).", "CCSD(T), not tried on CPUs once it had given no value on a GPU, 2 runs: 1 to 2 s each on 4 vCPUs (AMD EPYC).", "PBE0 single points without and with spin–orbit coupling, in the DFT code (30 atoms): 155 s on 8 vCPUs (AMD EPYC).", "CCSD(T) in a triple-zeta basis, and MP2 in a quadruple-zeta one, in the DFT code (30 atoms): 152 s on one H200.", "PBE0 single points without and with spin–orbit coupling, in the DFT code (6 atoms): 3 s on 4 vCPUs (AMD EPYC).", "CCSD(T) in a triple-zeta basis, and MP2 in a quadruple-zeta one, in the DFT code (6 atoms): 5 s on 4 vCPUs (AMD EPYC).", "search for the saddle point, with the learned potential OrbMol-v2 (36 atoms): 1,535 s on 4 vCPUs (AMD EPYC).", "PBE0-D3(BJ) saddle search and vibrations, in the DFT code (36 atoms): 2,215 s on 16 vCPUs (AMD EPYC).", "ωB97M-V relaxation and vibrations, in the DFT code (36 atoms): 529 s on 32 vCPUs (AMD EPYC).", "ωB97M-V relaxation and vibrations, in the DFT code (30 atoms): 582 s on 16 vCPUs (AMD EPYC).", "ωB97M-V relaxation and vibrations, in the DFT code (6 atoms): 24 s on 4 vCPUs (AMD EPYC).", "ωB97M-V saddle search, relaxations and vibrations, in the DFT code (36 atoms): 1,898 s on 32 vCPUs (Intel Xeon)."]}